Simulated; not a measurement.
{"film": "amorphous In–Ga–Zn oxide (In:Ga:Zn = 10:1:1)", "defect": "one added H", "method": "Plane-wave PAW DFT in VASP 6.6.1, with the potentials In_d, Ga_d_GW, Zn, O and H, at 450 eV, in a periodic amorphous cell of about 72 metal atoms, made self-consistent at the one k-point (¼, ¼, ¼). Each run begins with a rough one in PBEsol, which in a charged cell gives a BRMIX warning, as it starts from neutral atoms. Every run is a single point at a structure that r²SCAN relaxed in our DFT code, in a cell that a learned potential had quenched. A defect's structure is a minimum from a search about one site. It needn't be the lowest there, nor its charge the stable one. The cell has one defect for about 100 O, and a uniform background cancels any charge. Its O are matched to the perfect film's by the least movement, which also names any vacant site, and a distance from the defect is from the nearest of that site and its H. r²SCAN and LAK are meta-GGAs, and HSE06 is a screened hybrid. A shift is a core electron's binding energy, as XPS sees it, less its element's mean in the perfect cell. An initial-state shift has no hole, and is that of the depth of r²SCAN's 1s level, for the metals too. A shift with the hole comes from the cost in total energy of taking an electron from one atom's O 1s, In 3d, Ga 2p or Zn 2p shell and out of the cell, while the valence electrons relax, without spin, and the atoms and the other core electrons are held. That cost less the 1s level's depth is set against its mean over eight O, or two atoms of that metal, drawn at random from the perfect cell, and the difference is added to the initial-state shift. A defect's cell is aligned with the perfect one on the levels of the half of the atoms that lie furthest from the defect. The atoms described are any hydroxyl's O, the nearest metal to any H on metal and, where electrons are trapped, the nearby metal or pair of metals whose spheres gain most s electrons in r²SCAN. Beside an H, those must also match the metals that hold the electrons in our DFT code. If that leaves no O or no metal, the most changed one is added, which is that within 4 Å whose 1s level the defect moves most, up or down. In, Ga and Zn count as bonded to O within 2.65, 2.35 and 2.5 Å, and to H within 2.45, 2.2 and 2.25, and H to O within 1.3.", "film's_making": "The film is modelled by 7 cubic, periodic and stoichiometric cells of 177 atoms, with no surface and no hydrogen of their own. A learned potential cooled each from a melt, at 30 K/ps from 1,900 to 700 K, at no pressure. Most compositions were cooled more slowly, but those like this one then tend to crystallise. 1 more of this film's cells was dropped for beginning to crystallise. r²SCAN relaxed the cells to zero pressure, though a cube keeps a shear stress of about 1 GPa, and aged them: it put a vacancy (neutral, and +2) or a proton at each O, or a hydride beside each metal atom, relaxed, undid that and relaxed again, and kept any form that was over 0.04 eV lower with no O–O or metal–metal bond. A wider search can still find lower ones. A sputtered or ALD film isn't made so, and its structure may differ.", "known_errors": "An initial-state shift can have the wrong sign beside a defect: in our first 450 or so defects, r²SCAN's hole added 0.4 to 1.0 eV at a hydroxyl, and took 0.3 to 1.0 eV from a metal with trapped electrons, 0.2 ± 0.1 from a hydride's metal and 0.1 ± 0.2 from an O beside a vacancy. Beside a charged defect that was alone, with no free carriers, the shifts would be roughly 0.2 eV higher for each positive charge and lower for each negative one, which can be 100% of them, and that isn't added. The few drawn atoms leave the zero of the shifts with a hole unsure by about 0.04 eV, or 8% of a shift of 0.5 eV. In five defects' cells, a cutoff of 600 eV or four k-points moved r²SCAN's shifts by at most 0.01 eV, or 2% of their mean size. Between gases, such shifts were within about 5% of those of PySCF with all electrons, though each metal had only two or three gases. No larger cell was tried, and no second code has repeated a film.", "lab_check": "Against hydroxyls' measured O 1s shifts in eight crystalline hydroxides and oxyhydroxides, r²SCAN's were 14% (0.16 eV) off on average, mostly too small, which passes our bar of 25%. LAK's and HSE06's were 12% off. In amorphous InGaZnO₄, ZnGa₂O₄ and ZnAl₂O₄, seven separations of O 1s from a metal's line, less the same in that metal's own oxide, were 92% (0.23 eV) off in r²SCAN, which misses that bar, though the sources themselves scatter by 0.1 to 0.3 eV. The shifts of metal–metal bonds in GaSe and InSe had the right sign and were 33% too small, but are too few for a test. No shift at a vacancy or a hydride was checked.", "series": "XPS shifts: added H atoms in amorphous In–Ga–Zn oxide (In:Ga:Zn = 10:1:1)", "cell": {"name": "cell 3, site 85", "atoms_with_no_defect": "In60 Ga6 Zn6 O105", "side_Å": 13.24, "film's_density_g/cm³": 6.57}, "charge": "−1", "hydrogen_is": "H on metal", "atoms_within_4_Å_of_the_defect_or_described_below,_by_their_numbers_in_this_cell,_xyz_in_Å": "H 177: 0.00 0.00 0.00; In 21: 0.72 1.19 -1.25; In 41: -1.77 -0.98 -0.84; O 147: -1.70 1.04 -1.35; In 31: -1.61 1.88 0.70; O 167: 1.63 -1.63 1.27; O 78: 1.57 -0.57 -2.04; O 129: 0.01 1.51 2.17; O 85: -2.57 -0.01 1.08; O 97: -1.24 -2.70 0.23; O 166: 0.14 3.01 -0.14; O 121: 2.62 1.52 -0.12; In 50: 1.26 -0.14 2.89; In 53: 2.56 -1.92 -0.84; O 127: -1.09 -2.21 -2.44; O 79: -0.56 -1.56 3.12; In 45: 1.67 2.86 1.43; In 39: 0.09 -3.19 1.74; In 26: 0.45 -1.37 -3.60; O 159: 1.75 2.35 -2.63; O 80: 2.77 1.35 2.51", "about_this_form": ["This form came from a search for H on metal, which usually isn't the lowest at this charge: in r²SCAN a hydroxyl beside a metal–metal bond is often lower."], "atoms": [{"line": "O 1s of atom 78", "is": "the most changed O within 4 Å", "neighbours_(and_how_many_O_each_metal_has)": "In at 2.06 Å (5 O), In at 2.08 Å (4 O), In at 2.11 Å (5 O)", "from_the_defect_Å": 2.64, "in_the_perfect_film": "In at 2.05 Å (4 O), In at 2.05 Å (5 O), In at 2.07 Å (5 O)", "moved_from_there_Å": 0.24, "initial-state_shift_in_r²SCAN_eV": -0.32, "of_which_the_change_from_the_perfect_film_eV": -0.33, "shift_with_the_hole_eV": {"r²SCAN": -0.38, "LAK": -0.38, "HSE06": -0.39}}, {"line": "In 3d of atom 21", "is": "the nearest metal to an H on metal", "neighbours": "O at 2.08, 2.11, 2.21, 2.23 and 2.43 Å; H at 1.87 Å; nearest metal In at 3.11 Å", "from_the_defect_Å": 1.87, "in_the_perfect_film": "O at 2.05, 2.06, 2.07, 2.16 and 2.17 Å; nearest metal In at 3.18 Å", "moved_from_there_Å": 0.26, "initial-state_shift_in_r²SCAN_eV": -0.04, "of_which_the_change_from_the_perfect_film_eV": 0.15, "shift_with_the_hole_eV": {"r²SCAN": -0.18, "LAK": -0.2, "HSE06": -0.19}}], "other_atoms_within_4_Å": {"columns": "the atom (and its neighbours), its distance from the defect in Å, its initial-state shift in r²SCAN, and the change in that from the perfect film, in eV", "rows": ["In 41 (5 O and 1 H, was 6 O) 2.19 -0.11 -0.10", "O 147 (In4, was In3) 2.41 -0.08 -0.09", "In 31 (6 O) 2.57 -0.07 0.07", "O 167 (In4) 2.63 -0.06 -0.04", "O 129 (In4) 2.65 -0.08 -0.17", "O 85 (In4) 2.79 -0.23 0.04", "O 97 (In4) 2.98 -0.05 0.00", "O 166 (In4) 3.01 0.23 -0.06", "O 121 (In3Ga) 3.03 0.11 -0.07", "In 50 (6 O) 3.15 0.23 0.04", "In 53 (5 O) 3.31 0.15 0.03", "O 127 (In3Zn) 3.47 0.03 -0.14", "O 79 (In3Zn) 3.53 0.50 0.01", "In 45 (6 O) 3.61 0.04 0.01", "In 39 (6 O) 3.64 -0.01 -0.04", "In 26 (4 O) 3.87 -0.08 -0.13", "O 159 (In3) 3.94 -0.18 -0.16", "O 80 (In2Ga2) 3.97 -0.33 -0.01"]}, "initial-state_shifts_in_r²SCAN_of_the_cell's_105_O": {"mean_change_from_the_perfect_film_of_the_12_within_4_Å_eV": -0.08, "greatest_eV": {"here": 1.2, "at_the_same_sites_in_the_perfect_film": 1.23}, "number_over_+0.8_eV": {"here": 1, "at_the_same_sites_in_the_perfect_film": 1}}, "rough_addition_to_the_shifts_beside_the_defect_if_it_were_alone,_with_no_background_or_free_carriers,_as_a_point_charge_in_the_film's_calculated_static_permittivity_eV": -0.17, "mean_seconds_for_one_hole_on_16_vCPUs,_with_the_last_two_starting_from_r²SCAN's_orbitals": {"the start in PBEsol": 232, "r²SCAN": 362, "LAK": 479, "HSE06": 2256}, "run_times": ["r²SCAN ground state, with core levels and field gradients, in VASP, 2 runs (177 to 178 atoms): 698 to 763 s each on 16 vCPUs (AMD EPYC).", "single points with a core hole in r²SCAN, then LAK, then HSE06, in VASP, 2 runs (178 atoms): 2,740 to 3,922 s each on 16 vCPUs (Intel Xeon).", "LAK ground state, with core levels and field gradients, in VASP (178 atoms): 681 s on 16 vCPUs (Intel Xeon).", "HSE06 ground state, with core levels and field gradients, in VASP (178 atoms): 3,816 s on 16 vCPUs (AMD EPYC)."]}